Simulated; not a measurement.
{"material": "amorphous SiO₂/largely crystalline HfO₂ with an oxide layer of 50% Ac and 50% Ce, at 3.6×10¹⁴ cations/cm²", "family": "thinner and thicker dipole layers between amorphous silica and largely crystalline hafnia", "design": {"dopant": "Ce", "codopant": "Ac", "share": 50, "cations": 4}, "added_cations_1e14_per_cm2": {"Ac": 1.81, "Ce": 1.81}, "method": "Learned potentials made this structure. NEP89 quenched the two films, and PET-MAD relaxed them, and then, with every mass set to 25 u, melted the middle of the stack at 5000 K, held it at 3200 K for 4.5 ps, cooled it to 1400 K in 9 ps and then to 100 K, and relaxed it. r²SCAN at 500 eV (PAW, Γ point, dipole correction) then relaxed it for up to 12 steps, towards 0.12 eV/Å. Atoms tagged 0 stayed where the potentials put them, and those tagged 2 moved as one body. The undoped stacks' and crystalline oxides' values were calculated beforehand in the DFT code, with the same PAW files. A threshold shift is the vacuum step of a blank, which is the same stack with a layer of HfO₂, less this stack's. The blank's layer has as many cations as this one. What HSE06 adds to the blank is taken from a blank with eight. No cell was tested for whether bonds still join the silica to the hafnia.", "check_against_measurements": "At this dose the method failed its check. With La, Al and Y, mean shifts from the blank were 0.165 V off, where predicting no shift gives 0.166, though the three came out in the measured order. From the stack with no layer, which wasn't the check's zero, they were 0.05 V off. The measured values were interpolated or scaled from other doses, and the other elements and quantities are unchecked at this one. No measured shift was compared for Ac. No measured shift was compared for Ce.", "limits": "There is no silicon channel, gate metal or fixed charge, and the layer was put at the interface by hand. The potentials have no explicit long-range electrostatics. PET-MAD's energies favour large dipoles more than r²SCAN's do, so it probably exaggerates differences between layers. The slab's free faces can set its gap. The melt's height is fixed by an assumed volume for each oxide, which the added thickness mostly repeats.", "note": "This is one small glass. Its step scatters from glass to glass by 0.6 to 1.2 V, depending on the layer, so only the mean of many is a prediction. A state's shares are as the DFT code divides it among the atoms, and another division would give other shares.", "zero_of_the_shifts": "The blank only adds HfO₂ to HfO₂, which should shift nothing, yet its vacuum step lies 0.21 ± 0.05 V from that of the stack with no layer, for an unknown cause. So the zero of these shifts is unsure by about that much, and those from the blank were mostly more negative than the measured ones.", "threshold_shift_of_all_cells_V": {"mean": -0.385, "standard_error": 0.079, "cells": 124, "mean_from_the_stack_with_no_layer": -0.179}, "r2SCAN": {"vacuum_step_hafnia_less_silica_eV": 0.534, "slab_gap_eV": 1.713, "highest_filled_state_shares": {"O": 0.93, "Si": 0.04, "Hf": 0.0, "Ac": 0.01, "Ce": 0.01}, "lowest_empty_state_shares": {"O": 0.04, "Si": 0.0, "Hf": 0.0, "Ac": 0.0, "Ce": 0.96}, "threshold_shift_V": -0.859, "largest_force_left_eV_per_angstrom": 0.569, "dopants": {"Ac": {"effective_coordination_number": 5.71, "oxygen_bond_angstrom": 2.546, "share_of_its_oxygens_on_Si": 0.54, "share_of_its_oxygens_on_Hf": 0.69}, "Ce": {"effective_coordination_number": 5.44, "oxygen_bond_angstrom": 2.234, "share_of_its_oxygens_on_Si": 0.38, "share_of_its_oxygens_on_Hf": 0.77}}, "Si_O_Si_bridges": 42, "oxygens_on_one_Si": 11, "O_O_bonds": 0}, "structure_from_the_learned_potentials": {"cell_angstrom": [10.5, 10.5, 28.0], "elements": "O Si O O O O Si O O O Si O O O Si O O Si O Si O Si O O O Si O Si Si O Si Si O O O O Si O O O O O Si O O O O O Si Si Si Si O O O O O O O O Si O O Si Si Si O O Si O Si O Hf O O O Hf Hf Hf O O O Hf Hf O O O Hf Hf O O Hf O O O O Hf O O Hf Hf Hf O O O O O O Hf O Hf O O O O O Hf O Hf Hf O Hf O Hf O O O O O O Hf O Hf O O O O O Hf Hf O O O O O O Ac O O O Ce O Ac Ce O", "tags": "10101111011001011011101010001011110111000010000100101010010000010110110022222221112212211212111112211222112221112121212121212121221122121211121111111111111", "positions_angstrom": [[3.023, 9.025, 14.888], [9.276, 6.598, 8.773], [1.949, 10.456, 10.929], [2.996, 5.014, 5.056], [7.581, 2.212, 11.128], [8.716, 8.548, 12.068], [10.036, 5.392, 14.045], [10.486, 0.009, 12.421], [1.563, 6.036, 6.787], [8.928, 6.39, 10.317], [1.123, 0.999, 11.901], [9.256, 2.443, 7.341], [2.486, 1.594, 8.78], [8.085, 0.454, 13.027], [8.118, 1.306, 7.23], [8.836, 0.056, 10.41], [2.85, 6.076, 11.5], [5.619, 5.34, 8.327], [4.14, 1.155, 10.827], [3.095, 0.38, 9.911], [8.599, 5.102, 14.732], [3.418, 9.474, 7.31], [7.764, 3.149, 13.605], [8.483, 7.932, 8.255], [4.51, 9.813, 12.808], [4.455, 5.193, 5.759], [5.246, 6.572, 5.397], [1.819, 4.564, 6.123], [4.509, 8.882, 14.194], [4.248, 5.209, 7.417], [5.156, 0.448, 11.905], [1.661, 2.996, 9.711], [1.832, 2.369, 19.057], [9.926, 6.446, 12.808], [0.328, 7.123, 8.719], [7.31, 6.415, 12.266], [9.026, 10.093, 11.953], [2.926, 3.821, 10.175], [0.644, 3.569, 8.628], [4.739, 2.2, 7.473], [10.146, 8.079, 6.345], [4.772, 8.794, 6.734], [8.743, 6.942, 11.832], [6.522, 4.073, 7.808], [7.016, 1.912, 6.196], [3.622, 9.763, 8.913], [6.17, 6.789, 7.855], [6.307, 10.45, 10.835], [5.922, 2.996, 6.717], [5.887, 7.631, 6.482], [7.47, 0.896, 10.178], [8.675, 8.676, 6.829], [1.658, 1.741, 13.204], [8.685, 10.321, 6.878], [0.817, 2.196, 10.808], [0.257, 4.085, 6.02], [2.465, 3.141, 6.645], [0.078, 2.588, 15.277], [2.119, 8.528, 7.163], [7.323, 1.287, 8.644], [10.026, 3.853, 7.474], [3.101, 0.407, 6.577], [5.366, 3.873, 5.457], [3.888, 5.005, 10.971], [0.922, 7.451, 7.226], [7.312, 1.927, 12.724], [4.679, 4.538, 12.331], [9.201, 5.213, 7.874], [1.217, 3.029, 14.164], [5.096, 5.297, 9.851], [3.167, 1.871, 7.325], [7.318, 8.254, 5.991], [9.834, 2.381, 21.414], [8.48, 9.385, 22.875], [3.229, 5.881, 22.885], [8.479, 5.88, 22.876], [9.847, 5.88, 21.408], [7.178, 4.128, 22.514], [9.847, 9.382, 21.406], [9.633, 5.817, 19.248], [4.414, 4.168, 17.389], [6.873, 0.02, 17.754], [1.932, 7.63, 22.515], [7.184, 7.631, 22.506], [1.783, 5.899, 18.998], [8.421, 0.645, 20.924], [6.03, 2.383, 22.943], [0.491, 2.44, 17.488], [8.389, 7.497, 18.741], [3.171, 4.123, 20.934], [1.954, 9.361, 18.54], [1.925, 0.633, 22.522], [9.578, 4.102, 17.219], [4.426, 9.333, 19.263], [7.082, 5.788, 18.935], [5.488, 5.596, 15.476], [5.316, 9.252, 17.389], [0.777, 2.381, 22.944], [5.7, 4.129, 21.13], [8.456, 3.186, 15.643], [2.959, 4.137, 18.804], [4.595, 5.881, 21.412], [0.451, 4.128, 21.131], [6.039, 5.886, 22.934], [0.546, 5.922, 15.178], [9.699, 2.418, 19.272], [3.184, 7.633, 20.93], [5.699, 0.635, 21.13], [4.583, 2.382, 21.421], [1.725, 7.437, 16.979], [2.922, 0.659, 18.782], [4.344, 5.89, 19.268], [6.04, 9.38, 22.936], [1.616, 0.823, 17.027], [5.71, 7.633, 21.118], [9.167, 9.406, 19.18], [7.178, 0.634, 22.513], [7.118, 2.418, 18.983], [4.594, 9.383, 21.414], [1.598, 9.378, 16.309], [3.221, 2.384, 22.903], [2.909, 7.559, 18.782], [8.422, 4.122, 20.926], [8.257, 4.144, 18.802], [0.788, 5.885, 22.939], [1.608, 4.131, 17.246], [3.228, 9.384, 22.886], [0.317, 4.134, 13.296], [0.451, 0.635, 21.131], [3.17, 0.645, 20.935], [5.594, 5.876, 17.527], [5.646, 9.36, 15.279], [1.926, 4.128, 22.521], [8.471, 2.383, 22.894], [10.444, 9.484, 15.407], [0.462, 7.632, 21.121], [7.096, 4.075, 16.978], [8.434, 7.633, 20.921], [8.386, 0.791, 18.847], [0.419, 5.917, 17.354], [6.81, 7.856, 17.499], [0.787, 9.378, 22.937], [4.277, 7.485, 17.255], [9.459, 7.309, 17.143], [5.738, 1.592, 12.876], [4.76, 7.374, 13.692], [2.782, 5.975, 13.939], [7.025, 1.763, 15.661], [9.205, 1.317, 17.031], [4.333, 2.313, 19.25], [6.284, 5.327, 13.676], [4.214, 0.507, 17.201], [8.236, 9.943, 15.613], [5.627, 2.272, 17.317], [2.566, 3.729, 14.594]]}, "structure_after_r2SCAN": {"cell_angstrom": [10.5, 10.5, 28.0], "elements": "O Si O O O O Si O O O Si O O O Si O O Si O Si O Si O O O Si O Si Si O Si Si O O O O Si O O O O O Si O O O O O Si Si Si Si O O O O O O O O Si O O Si Si Si O O Si O Si O Hf O O O Hf Hf Hf O O O Hf Hf O O O Hf Hf O O Hf O O O O Hf O O Hf Hf Hf O O O O O O Hf O Hf O O O O O Hf O Hf Hf O Hf O Hf O O O O O O Hf O Hf O O O O O Hf Hf O O O O O O Ac O O O Ce O Ac Ce O", "tags": "10101111011001011011101010001011110111000010000100101010010000010110110022222221112212211212111112211222112221112121212121212121221122121211121111111111111", "positions_angstrom": [[3.392, 8.312, 14.832], [9.276, 6.598, 8.773], [1.583, 10.336, 10.624], [2.996, 5.014, 5.056], [7.545, 1.824, 11.172], [9.494, 8.358, 12.019], [10.284, 4.888, 13.858], [10.133, 0.405, 12.187], [1.563, 6.036, 6.787], [8.932, 6.297, 10.301], [1.039, 0.943, 11.73], [9.256, 2.443, 7.341], [2.486, 1.594, 8.78], [7.864, -0.121, 12.883], [8.118, 1.306, 7.23], [8.54, -0.42, 10.24], [3.02, 5.726, 11.81], [5.619, 5.34, 8.327], [3.822, 0.886, 11.047], [2.922, 0.284, 9.892], [8.805, 4.679, 14.5], [3.418, 9.474, 7.31], [7.715, 2.712, 13.553], [8.483, 7.932, 8.255], [4.631, 9.322, 12.707], [4.455, 5.193, 5.759], [5.246, 6.572, 5.397], [1.819, 4.564, 6.123], [4.83, 8.335, 14.034], [4.248, 5.209, 7.417], [5.013, 0.116, 11.876], [1.734, 3.038, 9.671], [2.171, 1.561, 18.897], [10.259, 5.949, 12.62], [0.328, 7.123, 8.719], [7.673, 6.614, 12.56], [8.995, 9.862, 11.784], [3.049, 3.805, 10.043], [0.644, 3.569, 8.628], [4.739, 2.2, 7.473], [10.146, 8.079, 6.345], [4.772, 8.794, 6.734], [9.094, 6.778, 11.865], [6.522, 4.073, 7.808], [7.016, 1.912, 6.196], [3.622, 9.763, 8.913], [6.17, 6.789, 7.855], [6.001, 10.306, 10.593], [5.922, 2.996, 6.717], [5.887, 7.631, 6.482], [7.306, 0.635, 10.103], [8.675, 8.676, 6.829], [1.843, 1.247, 13.064], [8.685, 10.321, 6.878], [0.935, 2.278, 10.801], [0.257, 4.085, 6.02], [2.465, 3.141, 6.645], [0.286, 1.918, 15.175], [2.119, 8.528, 7.163], [7.323, 1.287, 8.644], [10.026, 3.853, 7.474], [3.101, 0.407, 6.577], [5.366, 3.873, 5.457], [4.04, 4.822, 11.033], [0.922, 7.451, 7.226], [7.231, 1.452, 12.742], [5.056, 4.137, 12.096], [9.201, 5.213, 7.874], [1.38, 2.489, 14.072], [5.129, 5.35, 9.847], [3.167, 1.871, 7.325], [7.318, 8.254, 5.991], [10.181, 1.572, 21.251], [8.826, 8.575, 22.711], [3.576, 5.071, 22.721], [8.826, 5.071, 22.713], [10.194, 5.07, 21.244], [7.525, 3.319, 22.35], [10.194, 8.573, 21.242], [9.975, 5.018, 19.086], [4.752, 3.377, 17.223], [7.259, -0.775, 17.546], [2.279, 6.821, 22.351], [7.531, 6.822, 22.342], [2.134, 5.14, 18.855], [8.768, -0.165, 20.761], [6.376, 1.574, 22.779], [0.805, 1.606, 17.346], [8.717, 6.714, 18.599], [3.518, 3.314, 20.77], [2.29, 8.584, 18.375], [2.271, -0.177, 22.358], [9.875, 3.33, 17.074], [4.779, 8.537, 19.071], [7.412, 5.004, 18.824], [5.733, 4.947, 15.28], [5.686, 8.476, 17.197], [1.124, 1.572, 22.78], [6.047, 3.319, 20.966], [8.74, 2.75, 15.408], [3.295, 3.344, 18.641], [4.942, 5.072, 21.248], [0.798, 3.319, 20.968], [6.386, 5.077, 22.771], [0.767, 5.242, 15.066], [10.022, 1.641, 19.104], [3.53, 6.824, 20.767], [6.046, -0.174, 20.966], [4.93, 1.573, 21.258], [2.105, 6.624, 16.773], [3.296, -0.121, 18.61], [4.691, 5.107, 19.089], [6.387, 8.57, 22.772], [2.061, 0.085, 16.822], [6.057, 6.823, 20.954], [9.503, 8.571, 19.096], [7.524, -0.176, 22.35], [7.479, 1.625, 18.738], [4.941, 8.573, 21.25], [1.904, 8.631, 16.178], [3.567, 1.574, 22.739], [3.273, 6.784, 18.613], [8.768, 3.313, 20.762], [8.582, 3.365, 18.669], [1.134, 5.075, 22.775], [1.912, 3.354, 17.128], [3.575, 8.575, 22.722], [0.351, 3.487, 13.203], [0.798, -0.174, 20.967], [3.517, -0.165, 20.772], [5.953, 5.103, 17.375], [5.985, 8.772, 15.104], [2.273, 3.319, 22.357], [8.818, 1.574, 22.73], [10.87, 8.675, 15.098], [0.808, 6.822, 20.958], [7.384, 3.431, 16.8], [8.781, 6.824, 20.757], [8.76, -0.06, 18.682], [0.74, 5.143, 17.266], [7.144, 7.044, 17.336], [1.134, 8.569, 22.774], [4.622, 6.714, 17.056], [9.84, 6.582, 17.043], [5.644, 1.199, 12.888], [5.14, 6.854, 13.494], [3.193, 5.508, 14.384], [7.653, 1.096, 15.552], [9.822, 0.148, 17.028], [4.687, 1.527, 19.074], [6.573, 5.009, 13.444], [4.625, -0.237, 17.054], [8.649, 9.24, 15.375], [6.008, 1.492, 17.149], [2.72, 3.196, 14.473]]}, "run_times": ["melt and quench of 2 cells with the learned potential PET-MAD, 64 runs (155 atoms): 1,849 to 4,348 s each on 4 vCPUs (AMD EPYC, Intel Xeon).", "r²SCAN relaxation, 128 runs (155 atoms): 403 to 8,822 s each on 16 vCPUs (AMD EPYC, Intel Xeon).", "HSE06 single point, 4 runs (155 atoms): 722 to 1,228 s each on 16 vCPUs (AMD EPYC, Intel Xeon)."]}